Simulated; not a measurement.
{"material": "a (111) superlattice of perovskite SrTiO₃ and BaTiO₃, with 1 and 3 planes of cations in turn, stress-free", "wanted": "its permittivity, soft modes and gap, as a capacitor's dielectric", "series": ["a (hkl) superlattice of perovskite SrTiO₃ and BaTiO₃, with 1 and 3 planes of cations in turn, stress-free: the layers' plane changes", "a (111) superlattice of perovskite SrTiO₃ and BaTiO₃, stress-free: the number of planes of each changes", "a (111) superlattice of perovskite SrTiO₃ and another oxide, with 1 and 3 planes of cations in turn, stress-free: that oxide changes"], "method": "Plane-wave PAW DFT in VASP 6.6.1 (a patched build, r10), at 0 K and without spin, in a neutral periodic cell, Sr₂Ba₆Ti₈O₂₄. It has a cutoff of 600 eV, mostly the GW potentials, a correction for Pulay stress, and 8 k-points, moved a quarter of a step off Γ. The learned potential PET-MAD searched for distortions from 34 shaken starts, and PBEsol relaxed its lowest minimum. Each functional relaxed the atoms and the lattice itself, and went on downhill wherever a vibration at Γ was unstable, alone or with a strain, whose stiffness was taken from the learned potential. So only distortions with this cell's period were tried. Force constants are by central differences: along all 117 directions in PBEsol, and along the soft and polar ones (12 in r²SCAN+rVV10 and 14 in the LDA) in the others, with PBEsol's between the rest. Optical permittivities and Born charges are by perturbation theory, which VASP doesn't have for meta-GGAs. So each permittivity that is labelled r²SCAN+rVV10 has that functional's structure and forces, but PBEsol's optical part and Born charges on that structure. For fields of 1 MV/cm, the atoms are relaxed at fixed strain under the field's forces on their zero-field Born charges, with the symmetry that the field leaves. Gaps are on a finer mesh through Γ. A hybrid's is for the r²SCAN+rVV10 structure, as PBEsol's gap there plus the hybrid's change from it on a coarse mesh. The dielectric-dependent hybrid is PBE0 with its share of exact exchange set to 1 over PBEsol's mean optical permittivity there.", "definitions": "Permittivities are relative and at fixed strain, for one domain with classical ions at 0 K, and have no part from moving walls, hopping defects or carriers. a, b and c are the conventional axes of the ideal perovskite structure, as this cell deforms them. Where it shears them, values along a, b and c are along the three perpendicular directions that lie nearest to them. A mean is a third of the trace. A numerical range is for every force constant being 0.1 eV/Å² stiffer or softer, and a permittivity is given as over a value where a direction that carries a dipole is too flat to resolve. The permittivity between two fields is the change in electric displacement over the change in field, each applied to the relaxed cell. An axis's soft mode is the lowest transverse vibration that gives at least a tenth of the ions' permittivity along it, or else the one that gives most. Where several give about a tenth, a slight change in the forces can change which that is. A negative frequency is an imaginary one. A polar distortion is one that allows a polarisation which the ions on their ideal sites wouldn't, and may be only a dopant's off-centring. Shifts are from the nearest ideal sites, less the anions' mean shift. Their polarisation has no part from the electrons, and includes that of the atoms that move around a dopant or vacancy, which isn't ferroelectricity. Space groups hold within 0.012 Å, and coordinations are Hoppe's effective ones. A cell's framework is the bonds of the cations on Ti's sites, up to 1.3 times each one's mean length. The cell counts as its phase while it keeps most of the ideal framework's bonds, gains few others, and keeps roughly its shape, so it may be tilted, distorted, or rebuilt around a dopant.", "known_errors": ["Against measurements, where the first method is judged by marks that were set beforehand. In these checks alone, a cell with any polar distortion counts as having a 1/ε of 0, since none of the measured crystals is ferroelectric.", "1/ε of titanates and KTaO₃ at room temperature, in r²SCAN+rVV10, PBEsol and the LDA: 5 values are off by a mean 46%, 61% and 32%, or with signs −43%, −61% and −12% (mark 20%). That misses. Scored again afterwards, with each polar cell's own permittivity: 5 values are off by a mean 36%, 42% and 32%, or with signs −33%, −41% and −12%.", "1/ε of rutile, titanates and BaZrO₃ under 50 K, in r²SCAN+rVV10, PBEsol and the LDA: 6 values are off by a mean 32%, 49% and 31%, or with signs −27%, −49% and −2.7% (mark 20%). That misses.", "1/ε between undoped oxides or their axes, in r²SCAN+rVV10, PBEsol and the LDA: 20 changes are off by 23%, 24% and 26% of their mean size (mark 50%); the sign is right in 20, 20 and 20 of 20 (mark 80%). That passes. Scored again afterwards, with each polar cell's own permittivity: 20 changes are off by 24%, 26% and 26% of their mean size; the sign is right in 20, 19 and 20 of 20.", "Whether a crystal, alloy or strained film is ferroelectric when cold, in r²SCAN+rVV10, PBEsol and the LDA: it's right in 17, 15 and 17 of 19 (mark 80%). That passes.", "SrTiO₃'s permittivity between ±1 MV/cm at room temperature, from a fit that is probably extrapolated, and which of two directions in rutile a field lowers more, in r²SCAN+rVV10, PBEsol and the LDA: 1 value is off by 39%, 54% and 17%, or with signs 39%, 54% and 17% (mark 30%); the sign is right in 1, 1 and 1 of 1 (mark 100%). That misses.", "Undoped oxides' soft modes at room temperature, in r²SCAN+rVV10, PBEsol and the LDA: 11 values are off by a mean 17%, 27% and 15%, or with signs −14%, −27% and −9% (mark 15%). That misses.", "Undoped oxides' lattice constants at room temperature, in r²SCAN+rVV10, PBEsol and the LDA: 12 values are off by a mean 0.2%, 0.3% and 1.2%, or with signs −0.2%, −0.3% and −1.2% (mark 0.5%). That passes.", "Undoped oxides' optical permittivity, which for the first method is PBEsol's on its structure, in r²SCAN+rVV10, PBEsol and the LDA: 7 values are off by a mean 15%, 16% and 15%, or with signs 15%, 16% and 15% (mark 10%). That misses.", "Undoped oxides' gaps, mostly optical ones, in HSE06, the dielectric-dependent hybrid, r²SCAN+rVV10, PBEsol and the LDA: 18 values are off by a mean 8%, 6%, 29%, 42% and 40%, or with signs −2.6%, 3.0%, −29%, −42% and −40% (mark 10%); 11 changes are off by 38%, 20%, 38%, 48% and 43% of their mean size (mark 50%); the sign is right in 10, 11, 10, 9 and 10 of 11 (mark 80%). That passes.", "No superlattice has a check against measurements.", "Undoped SrTiO₃ is slightly ferroelectric here in r²SCAN+rVV10 and PBEsol, but not in the LDA, so a change that undoes this can raise its permittivity. The real crystal isn't polar even when cold, because of its ions' quantum motion, which is left out here.", "A ferroelectric cell's permittivity is that of one frozen domain. So a dopant or strain that makes it more polar can lower it here, and yet raise it at room temperature, by bringing the Curie point nearer. No such permittivity has a check against measurements.", "A finer k-mesh moved a soft mode's force constant by up to 0.1 eV/Å² in rutile, anatase and SrTiO₃, which is about 3% of a permittivity of 100, and 30% of one of 1,000. Equivalent axes can differ by as much. Four cases were repeated whole on finer meshes, which moved their gaps by under 1%.", "In the first 63 repeats in Quantum ESPRESSO, with other potentials, PBEsol's 1/ε differed by a median 3%. Soft crystals differed more: KTaO₃'s permittivity was about 330 here and 2,500 there, and BaO's 109 and 75.", "The learned potential slightly favours polar forms. Of the first 135 cells that were searched again from another seed, two ended lower, by 1 and 4 meV per formula unit. "], "doubts": ["Some of these results are doubtful; see the notes after them."], "static_permittivity_normal_to_the_layers": {"r²SCAN+rVV10": 40.1, "PBEsol": 45.9, "LDA": 84.5}, "static_permittivity_along_a_b_c": {"r²SCAN+rVV10": [71.3, 71.3, 71.3], "PBEsol": [80.8, 80.8, 80.8], "LDA": [155, 155, 155]}, "mean_static_permittivity": {"r²SCAN+rVV10": 71.3, "PBEsol": 80.8, "LDA": 155}, "principal_static_permittivities": {"r²SCAN+rVV10": [40.1, 86.9, 86.9], "PBEsol": [45.9, 98.2, 98.2], "LDA": [84.5, 190, 190]}, "optical_permittivity_along_a_b_c": {"PBEsol on the r²SCAN+rVV10 structure": [6.03, 6.03, 6.03], "PBEsol": [6.07, 6.07, 6.07], "LDA": [6.34, 6.34, 6.34]}, "normal to the layers": {"static_permittivity's_numerical_range": {"r²SCAN+rVV10": [39.5, 40.8], "PBEsol": [45.1, 46.8], "LDA": [81.9, 87.2]}, "permittivity_between_fields_of_±1_MV_per_cm": {"r²SCAN+rVV10": 40.4, "PBEsol": 46.9, "LDA": 347}, "polarisation_gained_in_each_field_uC_per_cm2": {"r²SCAN+rVV10": [3.77, 3.2], "PBEsol": [4.5, 3.63], "LDA": [55.25, 5.99]}, "energy_stored_in_each_field_J_per_cm3": {"r²SCAN+rVV10": [1.93, 1.56], "PBEsol": [2.34, 1.75], "LDA": [2.88, 2.82]}}, "soft_mode_along_a_b_c_per_cm": {"r²SCAN+rVV10": [166, 166, 166], "PBEsol": [154, 154, 154], "LDA": [89, 89, 89]}, "its_share_of_the_ions'_permittivity": {"r²SCAN+rVV10": [0.29, 0.29, 0.29], "PBEsol": [0.29, 0.29, 0.29], "LDA": [0.28, 0.28, 0.28]}, "the_cell's_lowest_and_highest_optical_vibration_per_cm": {"PBEsol": [87, 783]}, "gap_eV": {"r²SCAN+rVV10": 2.63, "PBEsol": 2.21, "LDA": 2.02, "HSE06": 3.74, "dielectric-dependent hybrid": 3.71}, "dielectric-dependent_hybrid's_share_of_exact_exchange": 0.166, "space_group": {"r²SCAN+rVV10": "R3m, with a polar distortion", "PBEsol": "R3m, with a polar distortion", "LDA": "R3m, with a polar distortion"}, "a_b_c_A": {"r²SCAN+rVV10": [3.978, 3.978, 3.978], "PBEsol": [3.965, 3.965, 3.966], "LDA": [3.925, 3.925, 3.924]}, "angles_deg": {"r²SCAN+rVV10": [89.9, 89.9, 89.9], "PBEsol": [89.9, 89.9, 89.9], "LDA": [90.0, 90.0, 90.0]}, "volume_per_formula_unit_A3": {"r²SCAN+rVV10": 62.95, "PBEsol": 62.36, "LDA": 60.44}, "mean_polar_shift_of_Ti_along_a_b_c_A": {"r²SCAN+rVV10": [-0.092, -0.092, -0.092], "PBEsol": [-0.089, -0.089, -0.09], "LDA": [-0.064, -0.064, -0.061]}, "polarisation_of_the_ions'_shifts_by_formal_charges_uC_per_cm2": {"r²SCAN+rVV10": 21.0, "PBEsol": 20.9, "LDA": 15.1}, "mean_angle_at_the_anions_that_join_octahedra_deg": {"r²SCAN+rVV10": 173.1, "PBEsol": 173.1, "LDA": 175.1}, "what_explains_them_in_r²SCAN+rVV10": {"by_element": {"Sr": {"mean_bond_A": 2.788, "shortest_bond_A": 2.688, "coordination": 11.7, "largest_shift_A": 0.13, "mean_PBEsol_born_charge_along_a_b_c_e": [2.61, 2.61, 2.61]}, "Ba": {"mean_bond_A": 2.816, "shortest_bond_A": 2.757, "coordination": 11.9, "largest_shift_A": 0.09, "mean_PBEsol_born_charge_along_a_b_c_e": [2.78, 2.78, 2.78]}, "Ti": {"mean_bond_A": 1.956, "shortest_bond_A": 1.88, "coordination": 5.4, "largest_shift_A": 0.18, "mean_PBEsol_born_charge_along_a_b_c_e": [6.44, 6.44, 6.44]}, "O": {"largest_shift_A": 0.04, "mean_PBEsol_born_charge_along_a_b_c_e": [-3.06, -3.06, -3.06]}}, "framework's_bonds": {"ideal": 48, "lost": 0, "new": 0}, "valence_edge": {"over_the_mean_potential_at_the_oxygen_cores_eV": 122.09, "elements'_shares": {"O": 0.99}}, "conduction_edge": {"over_the_mean_potential_at_the_oxygen_cores_eV": 124.72, "elements'_shares": {"Ti": 0.9, "O": 0.08}}}, "changes": {"from": "perovskite SrTiO₃, stress-free", "1000 over the mean static permittivity": {"r²SCAN+rVV10": 12.5, "PBEsol": 9.3, "LDA": 4.9, "methods_agree_on_the_sign": "yes"}, "the gap, in eV": {"r²SCAN+rVV10": 0.25, "PBEsol": 0.09, "LDA": 0.04, "HSE06": 0.25, "dielectric-dependent hybrid": 0.29, "methods_agree_on_the_sign": "yes"}}, "r²SCAN+rVV10_structure": {"cell_A": [[3.975, -3.975, 0.0], [3.988, 3.988, 7.963], [-3.974, -3.974, 7.949]], "fractional_positions": {"Sr": "0.5000 0.9919 0.5027; 0.0000 0.9919 0.0027", "Ba": "0.5000 0.2460 0.7514; 0.0000 0.2460 0.2514; 0.0000 0.4966 0.5011; 0.0000 0.7465 0.7511; 0.5000 0.4966 0.0011; 0.5000 0.7465 0.2511", "Ti": "0.0000 0.1119 0.6294; 0.0000 0.3605 0.8798; 0.5000 0.1119 0.1294; 0.5000 0.3605 0.3798; 0.5000 0.6145 0.6285; 0.5000 0.8659 0.8780; 0.0000 0.6145 0.1285; 0.0000 0.8659 0.3780", "O": "0.0000 0.0050 0.5001; 0.2474 0.0050 0.7475; 0.0000 0.2524 0.7520; 0.7526 0.0050 0.7475; 0.5000 0.0050 0.0001; 0.2526 0.0050 0.2475; 0.7474 0.0050 0.2475; 0.5000 0.2524 0.2520; 0.2542 0.2524 0.4978; 0.7458 0.2524 0.4978; 0.5000 0.5054 0.5004; 0.2533 0.5054 0.7471; 0.7467 0.5054 0.7471; 0.5000 0.7593 0.7472; 0.2458 0.2524 0.9978; 0.0000 0.5054 0.0004; 0.2467 0.5054 0.2471; 0.0000 0.7593 0.2472; 0.2496 0.7592 0.4968; 0.7542 0.2524 0.9978; 0.7533 0.5054 0.2471; 0.7504 0.7592 0.4968; 0.2504 0.7592 0.9968; 0.7496 0.7592 0.9968"}}, "notes_on_the_results": {"doubts": ["The functionals differ more than twofold on the static permittivity normal to the layers.", "In the LDA a field of 1 MV/cm seems to switch the cell to another polarisation or form, which may even lie slightly lower, so the permittivity between the fields includes that jump, and may not be reversible.", "In r²SCAN+rVV10, PBEsol and the LDA the cell is polar, so its permittivity may be a frozen ferroelectric's, and far from that at room temperature."]}, "run_times": ["a search with the learned potential PET-MAD, 3 runs (20 to 40 atoms): 81 to 208 s each on 16 vCPUs (AMD EPYC).", "PBEsol relaxation in VASP, 2 runs (40 atoms): 175 to 449 s each on 32 vCPUs (AMD EPYC, Intel Xeon).", "PBEsol forces on displaced atoms in VASP, 5 runs (40 atoms): 1,299 to 2,046 s each on 32 vCPUs (AMD EPYC, Intel Xeon).", "r²SCAN+rVV10 relaxation in VASP (40 atoms): 1,371 s on 32 vCPUs (AMD EPYC).", "PBEsol permittivity and Born charges by perturbation theory in VASP, 2 runs (40 atoms): 2,502 to 2,927 s each on 32 vCPUs (Intel Xeon).", "r²SCAN+rVV10 forces on displaced atoms in VASP, 3 runs (40 atoms): 1,109 to 1,770 s each on 32 vCPUs (AMD EPYC).", "r²SCAN+rVV10 relaxation under constant forces in VASP, 2 runs (40 atoms): 1,435 to 1,576 s each on 32 vCPUs (AMD EPYC).", "r²SCAN+rVV10 levels on a fine mesh in VASP (40 atoms): 702 s on 32 vCPUs (Intel Xeon).", "PBEsol relaxation under constant forces in VASP, 2 runs (40 atoms): 423 to 447 s each on 32 vCPUs (AMD EPYC).", "PBEsol levels on a fine mesh in VASP, 2 runs (40 atoms): 627 to 850 s each on 32 vCPUs (AMD EPYC).", "LDA relaxation in VASP (40 atoms): 676 s on 32 vCPUs (AMD EPYC).", "LDA forces on displaced atoms in VASP, 2 runs (40 atoms): 617 to 1,393 s each on 32 vCPUs (AMD EPYC).", "LDA permittivity and Born charges by perturbation theory in VASP (40 atoms): 2,254 s on 32 vCPUs (AMD EPYC).", "LDA relaxation under constant forces in VASP, 3 runs (40 atoms): 280 to 1,272 s each on 32 vCPUs (AMD EPYC, Intel Xeon).", "LDA levels on a fine mesh in VASP (40 atoms): 398 s on 32 vCPUs (Intel Xeon).", "HSE06 single point in VASP, 3 runs (20 to 40 atoms): 371 to 1,111 s each on 32 vCPUs (AMD EPYC).", "dielectric-dependent hybrid single point in VASP (40 atoms): 638 s on 32 vCPUs (Intel Xeon).", "PBEsol relaxation in VASP, 6 runs (20 atoms): 125 to 316 s each on 16 vCPUs (AMD EPYC, Intel Xeon).", "PBEsol forces on displaced atoms in VASP, 4 runs (20 atoms): 767 to 1,289 s each on 16 vCPUs (AMD EPYC).", "r²SCAN+rVV10 relaxation in VASP, 3 runs (20 atoms): 293 to 1,237 s each on 16 vCPUs (AMD EPYC).", "PBEsol permittivity and Born charges by perturbation theory in VASP, 2 runs (20 atoms): 1,120 to 1,308 s each on 16 vCPUs (AMD EPYC, Intel Xeon).", "r²SCAN+rVV10 forces on displaced atoms in VASP, 5 runs (20 atoms): 593 to 859 s each on 16 vCPUs (AMD EPYC).", "LDA relaxation in VASP, 2 runs (20 atoms): 174 to 856 s each on 16 vCPUs (AMD EPYC, Intel Xeon).", "LDA forces on displaced atoms in VASP, 3 runs (20 atoms): 135 to 547 s each on 16 vCPUs (AMD EPYC).", "PBEsol levels on a fine mesh in VASP, 2 runs (20 atoms): 176 to 291 s each on 16 vCPUs (AMD EPYC)."]}